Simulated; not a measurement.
{"material": "amorphous SiO₂ on GaP", "family": "amorphous insulators on silicon, germanium and other cubic channels", "design": {"channel": "GaP", "host": "Si", "guest": null, "share": 0.1, "nitrogen": 0}, "what": "one periodic stack of amorphous SiO₂ and GaP(001), with two interfaces", "formula": "Ga48O102P40Si45", "method": "A stack is periodic, with two abrupt interfaces on GaP(001), and has no native oxide, interlayer, hydrogen or fixed charge. Both of the channel's faces end in Ga. The insulator has just enough extra anions to take the electrons of the faces' cut bonds. The insulator was melted and quenched between the faces by the learned potential PET-MAD, with every mass set to 25 u, under restraints that keep the channel whole, its back bonds free of anions, the anions apart and the film unpolarised. Then r²SCAN relaxed it for up to about eight steps at one k-point, with the channel's inner planes held, and lined up the two sides by the potentials at their atoms. The insulator's edges are medians over 6 cells of the glass alone, which PET-MAD quenched and r²SCAN relaxed. They are from PBE0 with 1/ε∞ of exact exchange, in one snapshot of PET-MAD's zero-point and 300 K vibrations. The channel's edges are HSE06's at r²SCAN's lattice, with the valence edge raised as spin–orbit coupling raises r²SCAN's. The code is our DFT code, but for the channel's lattice and spin–orbit shift and the glass's ε∞, which are VASP's.", "check_against_measurements": {"summary": "This method failed its check, against internal photoemission from one group on 12 channels and photoemission from seven groups on silicon. Between channels, a change in the insulator's conduction edge over the channel's valence edge was 0.68 eV off (root mean square), where 0.5 was allowed and predicting no change gives 0.70. A change of insulator was 0.69 eV off for electrons, against 0.64, and 0.87 for holes, against 0.92. Without silica, both were about twice as far off as predicting no change. Against internal photoemission, the conduction edges of insulators other than silica lay 0.5 eV too low on silicon, on average, and 0.5 eV too high on germanium. Barriers for holes were 0.7 eV too high on average, and Al₂O₃'s and HfO₂'s on silicon 0.9 to 2.3 eV too high. Nine of the alloy channels weren't compared, SiGe among them. The channel's gap, which the barrier for electrons subtracts, is unchecked, as are the density, the permittivity and the bonds.", "properties": {}}, "caveats": ["The potential feels no long-range field, and it sets where the ions near the interface end up, and so the interface's dipole. Melting eight pairs again in r²SCAN moved their mean barriers by up to 0.7 eV, and the standard errors leave that out.", "A stack has a gap if r²SCAN gives it over 0.3 eV at its one k-point. The others are averaged in, and the mean is unsound if they are the majority.", "By our own rule, a cell is partly crystallised if its cations' strongest Bragg peak is over half a perfect crystal's. Glassy ones have 0.15 to 0.4 of it, and some lie between.", "The hybrid's gaps of these glasses can miss those of real films by about 2 eV either way. Silica's is 9.9 eV against a measured 8.9 (Afanas'ev and Stesmans, 2000)."], "this_stack": {"electron_barrier_ev": 3.482, "hole_barrier_ev": 4.111, "r2scan_gap_at_one_k_point_ev": 2.319}, "mean_of_all_stacks": {"electron_barrier_ev": 3.518, "hole_barrier_ev": 4.075, "percent_with_a_gap": 100.0}, "partly_crystallised": false, "strongest_bragg_peak_of_the_cations": 0.172, "mean_atom_of_the_channel_faces": {"bonds_to_insulator_anions": 1.875, "bonds_to_insulator_cations": 0.062, "bonds_along_the_face": 0.0, "share_with_under_four_bonds": 0.125}, "largest_force_left_ev_angstrom": 0.043, "quench_ps": 13.8, "structure_from_learned_potential": {"lattice_angstrom": [[10.9, 0.0, 0.0], [0.0, 10.9, 0.0], [0.0, 0.0, 33.712]], "sites_fractional": [["Ga", 0.0107, 0.0101, 0.3987], ["Ga", 0.2422, 0.2417, 0.3959], ["Ga", 0.0173, 0.5009, 0.4047], ["Ga", 0.2272, 0.7242, 0.3908], ["Ga", 0.511, 0.9869, 0.4062], ["Ga", 0.725, 0.2312, 0.4034], ["Ga", 0.4563, 0.4403, 0.4107], ["Ga", 0.7363, 0.7445, 0.4137], ["P", 0.1187, 0.3721, 0.3595], ["P", 0.3782, 0.1097, 0.3641], ["P", 0.1233, 0.8761, 0.3585], ["P", 0.383, 0.6107, 0.3659], ["P", 0.6142, 0.3711, 0.3657], ["P", 0.8699, 0.1256, 0.3638], ["P", 0.6301, 0.8652, 0.3646], ["P", 0.8759, 0.6267, 0.3693], ["Ga", 0.9936, 0.2486, 0.3218], ["Ga", 0.2539, 0.9999, 0.3213], ["Ga", 0.9916, 0.7425, 0.3232], ["Ga", 0.25, 0.498, 0.3225], ["Ga", 0.498, 0.2443, 0.3238], ["Ga", 0.7478, 0.9947, 0.3236], ["Ga", 0.4999, 0.7471, 0.3242], ["Ga", 0.7494, 0.501, 0.3268], ["P", 0.125, 0.125, 0.2829], ["P", 0.375, 0.375, 0.2829], ["P", 0.125, 0.625, 0.2829], ["P", 0.375, 0.875, 0.2829], ["P", 0.625, 0.125, 0.2829], ["P", 0.875, 0.375, 0.2829], ["P", 0.625, 0.625, 0.2829], ["P", 0.875, 0.875, 0.2829], ["Ga", 0.0, 0.0, 0.2425], ["Ga", 0.25, 0.25, 0.2425], ["Ga", 0.0, 0.5, 0.2425], ["Ga", 0.25, 0.75, 0.2425], ["Ga", 0.5, 0.0, 0.2425], ["Ga", 0.75, 0.25, 0.2425], ["Ga", 0.5, 0.5, 0.2425], ["Ga", 0.75, 0.75, 0.2425], ["P", 0.125, 0.375, 0.2021], ["P", 0.375, 0.125, 0.2021], ["P", 0.125, 0.875, 0.2021], ["P", 0.375, 0.625, 0.2021], ["P", 0.625, 0.375, 0.2021], ["P", 0.875, 0.125, 0.2021], ["P", 0.625, 0.875, 0.2021], ["P", 0.875, 0.625, 0.2021], ["Ga", 0.0, 0.25, 0.1617], ["Ga", 0.25, 0.0, 0.1617], ["Ga", 0.0, 0.75, 0.1617], ["Ga", 0.25, 0.5, 0.1617], ["Ga", 0.5, 0.25, 0.1617], ["Ga", 0.75, 0.0, 0.1617], ["Ga", 0.5, 0.75, 0.1617], ["Ga", 0.75, 0.5, 0.1617], ["P", 0.125, 0.125, 0.1212], ["P", 0.375, 0.375, 0.1212], ["P", 0.125, 0.625, 0.1212], ["P", 0.375, 0.875, 0.1212], ["P", 0.625, 0.125, 0.1212], ["P", 0.875, 0.375, 0.1212], ["P", 0.625, 0.625, 0.1212], ["P", 0.875, 0.875, 0.1212], ["Ga", 0.0012, 0.0054, 0.0803], ["Ga", 0.2467, 0.2547, 0.0784], ["Ga", 0.9954, 0.5101, 0.0805], ["Ga", 0.249, 0.7506, 0.082], ["Ga", 0.4908, 0.0104, 0.0813], ["Ga", 0.7526, 0.2531, 0.08], ["Ga", 0.496, 0.5004, 0.0807], ["Ga", 0.7516, 0.751, 0.0827], ["P", 0.1209, 0.3933, 0.039], ["P", 0.3754, 0.1339, 0.0367], ["P", 0.1292, 0.8778, 0.0433], ["P", 0.3704, 0.627, 0.0395], ["P", 0.6233, 0.381, 0.0409], ["P", 0.8949, 0.1451, 0.0376], ["P", 0.6309, 0.8855, 0.0461], ["P", 0.8775, 0.6455, 0.0394], ["Ga", 0.9715, 0.3231, 0.9934], ["Ga", 0.2574, 0.9878, 0.0012], ["Ga", 0.0145, 0.7647, 0.9971], ["Ga", 0.2147, 0.5425, 0.9972], ["Ga", 0.5369, 0.2339, 0.9983], ["Ga", 0.7422, 0.0307, 0.0112], ["Ga", 0.5022, 0.7644, 0.0102], ["Ga", 0.75, 0.5137, 0.0051], ["O", 0.8585, 0.0833, 0.8372], ["O", 0.1058, 0.846, 0.6469], ["Si", 0.073, 0.5446, 0.7792], ["Si", 0.0622, 0.1185, 0.5927], ["Si", 0.3873, 0.8613, 0.5649], ["O", 0.7609, 0.2479, 0.4558], ["O", 0.6621, 0.8399, 0.5363], ["Si", 0.2452, 0.2096, 0.5268], ["O", 0.9646, 0.2315, 0.5869], ["Si", 0.0316, 0.5924, 0.6197], ["O", 0.6233, 0.6583, 0.9821], ["O", 0.3456, 0.7593, 0.6535], ["O", 0.9561, 0.902, 0.4355], ["Si", 0.148, 0.1954, 0.6767], ["O", 0.3918, 0.4661, 0.8733], ["O", 0.1179, 0.6544, 0.9749], ["O", 0.3178, 0.854, 0.7653], ["O", 0.5712, 0.8405, 0.9328], ["Si", 0.4607, 0.8128, 0.6777], ["O", 0.7696, 0.1779, 0.7059], ["Si", 0.4438, 0.9195, 0.9348], ["O", 0.8547, 0.2633, 0.8869], ["Si", 0.9086, 0.2137, 0.7205], ["O", 0.58, 0.1718, 0.5766], ["Si", 0.5986, 0.6932, 0.9356], ["Si", 0.8189, 0.0856, 0.7912], ["O", 0.6409, 0.3356, 0.7472], ["O", 0.8438, 0.4126, 0.9757], ["O", 0.2754, 0.4701, 0.9439], ["O", 0.4777, 0.2399, 0.8735], ["O", 0.5547, 0.2265, 0.501], ["O", 0.8207, 0.9439, 0.7768], ["O", 0.7667, 0.7316, 0.7541], ["O", 0.1666, 0.0186, 0.9572], ["O", 0.3515, 0.8687, 0.9022], ["O", 0.9823, 0.062, 0.9059], ["O", 0.1316, 0.544, 0.4994], ["Si", 0.6863, 0.4708, 0.5518], ["O", 0.245, 0.9245, 0.4493], ["Si", 0.4301, 0.2074, 0.918], ["O", 0.6722, 0.6106, 0.5681], ["O", 0.6573, 0.0216, 0.6333], ["O", 0.468, 0.7375, 0.5678], ["Si", 0.0526, 0.958, 0.9332], ["O", 0.4177, 0.6916, 0.7978], ["O", 0.6728, 0.4636, 0.8751], ["Si", 0.3548, 0.8483, 0.4723], ["O", 0.1697, 0.3148, 0.5045], ["O", 0.4581, 0.9706, 0.5871], ["Si", 0.4152, 0.1013, 0.6863], ["O", 0.286, 0.124, 0.489], ["O", 0.7649, 0.6813, 0.8346], ["O", 0.7039, 0.0442, 0.4989], ["O", 0.3237, 0.3528, 0.4239], ["Si", 0.6474, 0.3929, 0.7911], ["O", 0.2778, 0.1512, 0.6962], ["O", 0.1383, 0.3451, 0.677], ["O", 0.844, 0.8752, 0.6465], ["O", 0.1256, 0.6329, 0.4254], ["O", 0.0236, 0.1456, 0.6988], ["Si", 0.6248, 0.5499, 0.4734], ["O", 0.2512, 0.6549, 0.8943], ["O", 0.1614, 0.1302, 0.5569], ["O", 0.64, 0.1136, 0.9818], ["O", 0.469, 0.8742, 0.4441], ["O", 0.9941, 0.9836, 0.5954], ["Si", 0.1451, 0.3343, 0.8405], ["O", 0.8797, 0.8855, 0.5122], ["O", 0.1714, 0.6511, 0.789], ["Si", 0.9736, 0.8593, 0.6229], ["O", 0.5127, 0.3793, 0.8106], ["O", 0.4769, 0.736, 0.7186], ["Si", 0.222, 0.7695, 0.6277], ["Si", 0.7165, 0.8705, 0.7524], ["O", 0.7078, 0.9241, 0.7075], ["Si", 0.0639, 0.4113, 0.4929], ["Si", 0.7935, 0.3761, 0.8635], ["Si", 0.6555, 0.1592, 0.4739], ["O", 0.9337, 0.5918, 0.7849], ["O", 0.9251, 0.36, 0.7127], ["O", 0.8832, 0.4997, 0.8681], ["Si", 0.4572, 0.7914, 0.7628], ["O", 0.1758, 0.6304, 0.6196], ["O", 0.2562, 0.8375, 0.5859], ["Si", 0.3498, 0.5549, 0.9082], ["O", 0.3006, 0.7074, 0.4693], ["Si", 0.2322, 0.7998, 0.8853], ["Si", 0.1899, 0.3474, 0.9256], ["Si", 0.0395, 0.4414, 0.696], ["Si", 0.5926, 0.7107, 0.5436], ["O", 0.96, 0.7181, 0.6049], ["Si", 0.9428, 0.1526, 0.87], ["O", 0.4558, 0.0636, 0.9274], ["O", 0.0094, 0.4077, 0.4487], ["O", 0.7172, 0.4812, 0.5047], ["O", 0.7558, 0.3306, 0.819], ["O", 0.5998, 0.1155, 0.4293], ["Si", 0.2758, 0.7504, 0.7987], ["O", 0.4891, 0.2952, 0.951], ["O", 0.4723, 0.6213, 0.9247], ["O", 0.1076, 0.8552, 0.9026], ["O", 0.6895, 0.5311, 0.7831], ["O", 0.9552, 0.3816, 0.5235], ["O", 0.091, 0.4249, 0.8071], ["Si", 0.7037, 0.9052, 0.6596], ["O", 0.9948, 0.5433, 0.6639], ["O", 0.1421, 0.1417, 0.6323], ["Si", 0.5381, 0.0745, 0.6097], ["O", 0.5174, 0.4614, 0.459], ["O", 0.0753, 0.7719, 0.4899], ["Si", 0.1842, 0.0518, 0.4643], ["O", 0.0607, 0.2125, 0.847], ["O", 0.3662, 0.2569, 0.5489], ["O", 0.395, 0.8841, 0.9803], ["O", 0.6951, 0.5968, 0.4342], ["O", 0.9145, 0.1727, 0.7668], ["O", 0.0989, 0.5111, 0.7334], ["O", 0.233, 0.8197, 0.8382], ["O", 0.5914, 0.8055, 0.6536], ["O", 0.6794, 0.1237, 0.777], ["Si", 0.9319, 0.3681, 0.5705], ["O", 0.7196, 0.8435, 0.4562], ["O", 0.1336, 0.1212, 0.4239], ["Si", 0.514, 0.2637, 0.5456], ["O", 0.0804, 0.3071, 0.953], ["O", 0.7877, 0.3958, 0.5768], ["Si", 0.4189, 0.3468, 0.8457], ["O", 0.3674, 0.8901, 0.5178], ["O", 0.4252, 0.9535, 0.6885], ["O", 0.9578, 0.8863, 0.9629], ["O", 0.4494, 0.1428, 0.6415], ["O", 0.1459, 0.4025, 0.8835], ["Si", 0.7929, 0.6344, 0.7889], ["Si", 0.7612, 0.589, 0.8724], ["O", 0.7218, 0.668, 0.9107], ["O", 0.52, 0.1529, 0.7161], ["O", 0.0682, 0.0174, 0.4916], ["O", 0.579, 0.8716, 0.7724], ["Si", 0.6492, 0.193, 0.735], ["O", 0.5609, 0.6592, 0.4997], ["O", 0.0114, 0.4761, 0.591], ["Si", 0.7369, 0.8997, 0.4995], ["Si", 0.1578, 0.6623, 0.4732], ["Si", 0.9922, 0.8923, 0.4821], ["O", 0.5559, 0.4012, 0.5564], ["O", 0.2864, 0.3022, 0.8284], ["O", 0.2827, 0.2346, 0.9183]]}, "structure_after_r2scan": {"lattice_angstrom": [[10.9, 0.0, 0.0], [0.0, 10.9, 0.0], [0.0, 0.0, 33.712]], "sites_fractional": [["Ga", 0.0103, 0.009, 0.3988], ["Ga", 0.241, 0.2413, 0.3963], ["Ga", 0.0187, 0.4983, 0.4045], ["Ga", 0.2283, 0.7261, 0.3924], ["Ga", 0.511, 0.9858, 0.4059], ["Ga", 0.7259, 0.2309, 0.4042], ["Ga", 0.4537, 0.4405, 0.4109], ["Ga", 0.736, 0.7396, 0.4135], ["P", 0.119, 0.3712, 0.359], ["P", 0.3781, 0.1094, 0.3645], ["P", 0.1239, 0.8758, 0.3589], ["P", 0.382, 0.611, 0.3664], ["P", 0.6139, 0.3704, 0.3665], ["P", 0.8694, 0.1254, 0.3641], ["P", 0.6312, 0.8638, 0.3648], ["P", 0.8762, 0.6249, 0.3697], ["Ga", 0.993, 0.2475, 0.3216], ["Ga", 0.2538, 0.9998, 0.3215], ["Ga", 0.9922, 0.7425, 0.3234], ["Ga", 0.2503, 0.4988, 0.3226], ["Ga", 0.4984, 0.2444, 0.3241], ["Ga", 0.7474, 0.9946, 0.3236], ["Ga", 0.4993, 0.7467, 0.3244], ["Ga", 0.7483, 0.5, 0.327], ["P", 0.125, 0.125, 0.2829], ["P", 0.375, 0.375, 0.2829], ["P", 0.125, 0.625, 0.2829], ["P", 0.375, 0.875, 0.2829], ["P", 0.625, 0.125, 0.2829], ["P", 0.875, 0.375, 0.2829], ["P", 0.625, 0.625, 0.2829], ["P", 0.875, 0.875, 0.2829], ["Ga", 0.0, 0.0, 0.2425], ["Ga", 0.25, 0.25, 0.2425], ["Ga", 0.0, 0.5, 0.2425], ["Ga", 0.25, 0.75, 0.2425], ["Ga", 0.5, 0.0, 0.2425], ["Ga", 0.75, 0.25, 0.2425], ["Ga", 0.5, 0.5, 0.2425], ["Ga", 0.75, 0.75, 0.2425], ["P", 0.125, 0.375, 0.2021], ["P", 0.375, 0.125, 0.2021], ["P", 0.125, 0.875, 0.2021], ["P", 0.375, 0.625, 0.2021], ["P", 0.625, 0.375, 0.2021], ["P", 0.875, 0.125, 0.2021], ["P", 0.625, 0.875, 0.2021], ["P", 0.875, 0.625, 0.2021], ["Ga", 0.0, 0.25, 0.1617], ["Ga", 0.25, 0.0, 0.1617], ["Ga", 0.0, 0.75, 0.1617], ["Ga", 0.25, 0.5, 0.1617], ["Ga", 0.5, 0.25, 0.1617], ["Ga", 0.75, 0.0, 0.1617], ["Ga", 0.5, 0.75, 0.1617], ["Ga", 0.75, 0.5, 0.1617], ["P", 0.125, 0.125, 0.1212], ["P", 0.375, 0.375, 0.1212], ["P", 0.125, 0.625, 0.1212], ["P", 0.375, 0.875, 0.1212], ["P", 0.625, 0.125, 0.1212], ["P", 0.875, 0.375, 0.1212], ["P", 0.625, 0.625, 0.1212], ["P", 0.875, 0.875, 0.1212], ["Ga", 0.0015, 0.0043, 0.0804], ["Ga", 0.2477, 0.2529, 0.0784], ["Ga", 0.996, 0.5085, 0.0804], ["Ga", 0.2496, 0.7492, 0.0818], ["Ga", 0.4918, 0.0084, 0.0809], ["Ga", 0.7519, 0.2522, 0.0799], ["Ga", 0.4966, 0.4992, 0.0807], ["Ga", 0.7516, 0.7506, 0.0825], ["P", 0.1208, 0.3886, 0.0393], ["P", 0.373, 0.1293, 0.0361], ["P", 0.1269, 0.8745, 0.0431], ["P", 0.3692, 0.6228, 0.0394], ["P", 0.6203, 0.3768, 0.0405], ["P", 0.8938, 0.1426, 0.0375], ["P", 0.63, 0.8822, 0.0451], ["P", 0.8761, 0.642, 0.0392], ["Ga", 0.9694, 0.3157, 0.9943], ["Ga", 0.2545, 0.9819, 0.0003], ["Ga", 0.0129, 0.7586, 0.9972], ["Ga", 0.2135, 0.536, 0.9975], ["Ga", 0.5332, 0.2289, 0.9978], ["Ga", 0.7408, 0.0287, 0.0106], ["Ga", 0.5008, 0.7592, 0.0096], ["Ga", 0.7488, 0.5082, 0.0053], ["O", 0.8516, 0.0712, 0.8367], ["O", 0.1022, 0.8393, 0.6458], ["Si", 0.0648, 0.5315, 0.779], ["Si", 0.0588, 0.1105, 0.5914], ["Si", 0.3842, 0.8558, 0.5643], ["O", 0.7616, 0.2435, 0.4568], ["O", 0.6644, 0.8339, 0.5369], ["Si", 0.2449, 0.2051, 0.5271], ["O", 0.9623, 0.2243, 0.5855], ["Si", 0.0271, 0.5836, 0.6199], ["O", 0.6206, 0.652, 0.9819], ["O", 0.3415, 0.7519, 0.6516], ["O", 0.9549, 0.9016, 0.4358], ["Si", 0.1422, 0.1829, 0.6761], ["O", 0.387, 0.4551, 0.8727], ["O", 0.1184, 0.6494, 0.9756], ["O", 0.3092, 0.8394, 0.7635], ["O", 0.5656, 0.8307, 0.9323], ["Si", 0.4569, 0.8026, 0.6762], ["O", 0.7633, 0.1647, 0.7053], ["Si", 0.4388, 0.9107, 0.9345], ["O", 0.8481, 0.2518, 0.8862], ["Si", 0.9027, 0.2002, 0.7198], ["O", 0.5784, 0.1666, 0.5773], ["Si", 0.5939, 0.6835, 0.9353], ["Si", 0.8122, 0.0718, 0.7906], ["O", 0.6365, 0.3234, 0.7466], ["O", 0.8443, 0.408, 0.9764], ["O", 0.2709, 0.461, 0.9433], ["O", 0.4723, 0.2282, 0.8733], ["O", 0.5537, 0.2195, 0.5012], ["O", 0.8114, 0.9294, 0.777], ["O", 0.7585, 0.7181, 0.7531], ["O", 0.1633, 0.0098, 0.9563], ["O", 0.3467, 0.8604, 0.9019], ["O", 0.9771, 0.0509, 0.9051], ["O", 0.132, 0.5427, 0.4992], ["Si", 0.6842, 0.4656, 0.5509], ["O", 0.2468, 0.924, 0.4483], ["Si", 0.4251, 0.1987, 0.9181], ["O", 0.67, 0.6045, 0.5679], ["O", 0.6515, 0.0136, 0.6335], ["O", 0.4673, 0.734, 0.5677], ["Si", 0.0493, 0.9483, 0.9324], ["O", 0.4083, 0.6761, 0.7957], ["O", 0.6673, 0.4516, 0.8747], ["Si", 0.3554, 0.8464, 0.4715], ["O", 0.172, 0.314, 0.5059], ["O", 0.452, 0.9659, 0.5871], ["Si", 0.4098, 0.0906, 0.6861], ["O", 0.286, 0.1224, 0.4888], ["O", 0.7586, 0.6691, 0.8337], ["O", 0.7017, 0.0374, 0.4984], ["O", 0.32, 0.3541, 0.4241], ["Si", 0.6408, 0.3807, 0.7905], ["O", 0.2711, 0.1375, 0.6959], ["O", 0.1329, 0.3324, 0.6768], ["O", 0.8404, 0.8701, 0.646], ["O", 0.1228, 0.6329, 0.4252], ["O", 0.0179, 0.1327, 0.6982], ["Si", 0.6201, 0.5466, 0.473], ["O", 0.2485, 0.6451, 0.8937], ["O", 0.1605, 0.1237, 0.5565], ["O", 0.6403, 0.1129, 0.9812], ["O", 0.4712, 0.8731, 0.4442], ["O", 0.9904, 0.9755, 0.5942], ["Si", 0.1387, 0.3225, 0.8405], ["O", 0.8815, 0.8848, 0.5128], ["O", 0.1597, 0.6409, 0.7893], ["Si", 0.9694, 0.852, 0.6221], ["O", 0.5065, 0.3651, 0.8101], ["O", 0.4699, 0.7232, 0.7167], ["Si", 0.2175, 0.7623, 0.6262], ["Si", 0.7083, 0.8569, 0.7518], ["O", 0.7022, 0.9122, 0.7072], ["Si", 0.0666, 0.4086, 0.4928], ["Si", 0.7883, 0.3653, 0.8627], ["Si", 0.6553, 0.1541, 0.474], ["O", 0.9242, 0.5755, 0.7837], ["O", 0.9198, 0.3466, 0.7122], ["O", 0.8776, 0.4888, 0.8677], ["Si", 0.4485, 0.7766, 0.761], ["O", 0.1707, 0.6229, 0.6193], ["O", 0.252, 0.8292, 0.5844], ["Si", 0.346, 0.544, 0.9077], ["O", 0.2994, 0.7062, 0.4675], ["Si", 0.2289, 0.7898, 0.8845], ["Si", 0.1852, 0.3383, 0.9257], ["Si", 0.0343, 0.4287, 0.6957], ["Si", 0.5919, 0.7062, 0.5435], ["O", 0.9544, 0.7092, 0.6055], ["Si", 0.9363, 0.1408, 0.8693], ["O", 0.4508, 0.0554, 0.9285], ["O", 0.0147, 0.4032, 0.4483], ["O", 0.7148, 0.479, 0.5039], ["O", 0.7509, 0.3205, 0.8181], ["O", 0.6, 0.114, 0.4291], ["Si", 0.2677, 0.7376, 0.7974], ["O", 0.4838, 0.2889, 0.9504], ["O", 0.4681, 0.6099, 0.925], ["O", 0.104, 0.8446, 0.902], ["O", 0.6788, 0.5202, 0.7828], ["O", 0.956, 0.3791, 0.5227], ["O", 0.0842, 0.4131, 0.8071], ["Si", 0.6993, 0.8965, 0.659], ["O", 0.9917, 0.5327, 0.6641], ["O", 0.1366, 0.1308, 0.6317], ["Si", 0.5336, 0.0686, 0.6097], ["O", 0.5121, 0.4568, 0.4599], ["O", 0.0757, 0.7705, 0.4898], ["Si", 0.1849, 0.0502, 0.4638], ["O", 0.054, 0.2008, 0.8464], ["O", 0.3659, 0.2489, 0.5499], ["O", 0.3915, 0.8767, 0.9802], ["O", 0.6869, 0.5929, 0.4332], ["O", 0.9082, 0.1575, 0.766], ["O", 0.0938, 0.4967, 0.7335], ["O", 0.2313, 0.8087, 0.8373], ["O", 0.5881, 0.7957, 0.6525], ["O", 0.6731, 0.1115, 0.7766], ["Si", 0.9299, 0.3612, 0.5693], ["O", 0.7227, 0.8332, 0.4574], ["O", 0.1334, 0.1202, 0.4238], ["Si", 0.5132, 0.2575, 0.5457], ["O", 0.0781, 0.2984, 0.954], ["O", 0.7856, 0.3885, 0.5752], ["Si", 0.413, 0.3344, 0.8454], ["O", 0.3655, 0.8862, 0.5174], ["O", 0.4223, 0.9428, 0.6879], ["O", 0.9552, 0.8785, 0.9628], ["O", 0.4449, 0.1355, 0.6418], ["O", 0.1388, 0.3906, 0.8834], ["Si", 0.7846, 0.6213, 0.788], ["Si", 0.7552, 0.5775, 0.8717], ["O", 0.7162, 0.6569, 0.91], ["O", 0.5129, 0.1415, 0.7166], ["O", 0.0701, 0.0152, 0.4914], ["O", 0.5699, 0.8571, 0.7713], ["Si", 0.6434, 0.1808, 0.7346], ["O", 0.558, 0.6562, 0.4997], ["O", 0.0079, 0.4678, 0.5911], ["Si", 0.7384, 0.894, 0.4999], ["Si", 0.1568, 0.6606, 0.4727], ["Si", 0.9925, 0.8912, 0.4821], ["O", 0.5542, 0.3956, 0.5559], ["O", 0.28, 0.2904, 0.8286], ["O", 0.2779, 0.2255, 0.9182]]}, "definitions": "The barrier for holes is the channel's valence edge less the insulator's, and that for electrons is the insulator's conduction edge less the channel's. By our own rule, the glass's valence edge passes over one filled level for every 20 anions, which in oxides usually puts it 0.2 to 0.7 eV under the highest, and with nitrogen can put it further. Its conduction edge passes over up to as many empty levels that are spread over fewer than ten atoms.", "run_times": ["r²SCAN and HSE06 on the channel's crystal in our DFT code (8 atoms): 15 s on 16 vCPUs (AMD EPYC).", "melt, quench and vibrations of the glass with PET-MAD, 6 runs (117 atoms): 2,438 to 2,602 s each on 4 vCPUs (AMD EPYC).", "r²SCAN relaxation of the glass in our DFT code, 6 runs (117 atoms): 114 to 294 s each on 16 vCPUs (AMD EPYC, Intel Xeon).", "levels of the glass in our DFT code, once with HSE06 and twice with dielectric-dependent PBE0, 6 runs (117 atoms): 205 to 374 s each on 16 vCPUs (AMD EPYC, Intel Xeon).", "melt and quench of the insulator on the channel with PET-MAD, 10 runs (235 atoms): 798 to 3,102 s each on 16 vCPUs (AMD EPYC, Intel Xeon).", "r²SCAN relaxation of the stack in our DFT code, 10 runs (235 atoms): 134 to 556 s each on 16 vCPUs (AMD EPYC, Intel Xeon)."]}